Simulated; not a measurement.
{"reaction": "Ru(thd)2(CO)2 → Ru(thd)2(CO) + CO", "what": "Loss of CO from dicarbonylbis(2,2,6,6-tetramethyl-3,5-heptanedionato)ruthenium as a neutral molecule, in the gas", "ligands": {"thd": "2,2,6,6-tetramethyl-3,5-heptanedionato", "CO": "carbonyl"}, "about": "Each species is calculated as one uncharged molecule in vacuum, in its lowest form found, whatever its form in a real solid, liquid or vapour. Molecules are chosen to fill series, and some have never been made.", "series": ["Loss of CO from Ru(CO)2Z2 as a neutral molecule, in the gas"], "method": {"program": "The DFT code, in Gaussian basis sets, with all electrons and scalar relativity (X2C).", "structures": "Shapes, conformers and spins were searched with the learned potential OrbMol-v2. The lowest few of each spin were then relaxed in PBE0-D3(BJ), which also gave the harmonic vibrations. That used x2c-TZVPPall on C and H, and the energies' basis on other atoms.", "energies": "Single points on those structures, each with a search for lower electronic states, in x2c-TZVPPall (quadruple zeta from K on) with added diffuse functions, and with no counterpoise correction. Open shells are unrestricted, and so is a singlet where that lowers it. Each species has the spin that is lowest in ωB97M-V, which is the main method. ωB97M(2) is a double hybrid. Its second-order term can fail badly for a partly filled d shell, above all in the first row.", "thermal_terms": "An ideal gas at 1 bar, of rigid rotors with PBE0-D3(BJ)'s unscaled harmonic vibrations. The entropy of modes under about 100 cm⁻¹ is damped by Grimme's formula. Only one conformer counts, so entropies and free energies of floppy molecules are rough. All the methods share these terms, and the spin–orbit shift.", "charges_and_bond_orders": "Intrinsic charges and spin populations come from the DFT code's own form of intrinsic atomic orbitals, and bond orders are Wiberg–Mayer indices in similar orbitals.", "spin_orbit_coupling": "Its shift is that of self-consistent two-component PBE0, in a triple-zeta basis with spin–orbit core potentials on heavy atoms. A light degenerate radical has its first-order lowering instead, and a free F, Cl or Br atom has its hydride's shift plus that lowering (an atom's from the DFT code's built-in PBE atom)."}, "check_against_measurements": "On 25 measured binding enthalpies of neutral ligands (mostly CO on transition metals, and amines and ethers on group 13), ωB97M-V is off by a mean of 13 kJ/mol (12%), and misses the marks that were set beforehand. Its changes between like molecules are 52% off, and 23 of the 27 clear ones have the right sign. The other methods' mean errors are PBE0-D3(BJ) 14% (a miss), r²SCAN-D4 17% (a miss), ωB97M(2) 27% (a miss), CCSD(T) 9.9% on 18. CCSD(T)'s leaves out 2 cases with a free Cu atom or opposed spins, withheld by a rule made after this check showed that such values can be far off.", "check_of_the_search": "Of 139 random reactions that were searched again, with 2.5 times the effort and other random starts, 0 of 263 species and 2 of 32 saddles came out over 4 kJ/mol lower. The largest fall in a barrier was 41 kJ/mol (13%). The reaction enthalpies moved by a mean of 0.1 kJ/mol (0.04%). That leaves out 1 whose repeat hadn't ended.", "products_less_reactants": {"enthalpy_at_298_K_kJ_per_mol": {"ωB97M-V": 164.4, "PBE0-D3(BJ)": 179.4, "r²SCAN-D4": 203.7, "ωB97M(2)": 179.8}, "agreement": "The 4 values agree on its sign. They span 39 kJ/mol, or 24% of ωB97M-V's.", "its_parts_kJ_per_mol": {"ωB97M-V electronic energy": 172.4, "spin–orbit shift": -0.3, "PBE0-D3(BJ) zero-point energy": -10.8, "heating to 298 K": 3.1}, "PBE0-D3(BJ)_entropy_at_298_K_J_per_mol_K": 155, "ωB97M-V_Gibbs_energy_at_1_bar_kJ_per_mol": {"298 K": 118, "500 K": 86, "700 K": 54}, "D3(BJ)_dispersion's_part_of_PBE0's_value_kJ_per_mol": 17.1}, "the_broken_bond_in_PBE0-D3(BJ)": {"ligand": "CO", "distances_Å": {"Ru–C": 1.862}, "bond_order": 1.06, "relaxed_force_constant_N_per_m": 316, "ligand's_intrinsic_charge_e": -0.01, "ligand's_Bader_charge_e": -0.12, "electronic_energy_to_part_the_unrelaxed_fragments_kJ_per_mol": 228, "their_relaxation_afterwards_kJ_per_mol": {"the rest": -39, "the ligand": -2}}, "ceilings_on_the_rate": {"method": "A rough ceiling, as no path was searched: the equilibrium constant, times the rate at which the two products would rejoin if every collision of hard spheres 5 Å across did so, and at most kT/h. A barrier to rejoining, a change of spin or the need to line up makes the real rate lower, perhaps by powers of ten. It's the forward rate alone, in the high-pressure limit, so a small molecule at a reactor's pressure can be far slower, and a surface far faster. The rates aren't checked against measurements, and an error of 10 kJ/mol changes one 8-fold at 300 °C. The methods share their entropies, whose error can be tenfold too, and isn't in the spread.", "200 °C": {"log10_of_the_rate_per_s": {"ωB97M-V": -0.1, "PBE0-D3(BJ)": -1.7, "r²SCAN-D4": -4.4, "ωB97M(2)": -1.8}, "spread_across_methods_in_powers_of_ten": 4.3, "in_ωB97M-V": {"set_by": "the products' parting", "ΔH_kJ_per_mol": 164, "log10_of_the_prefactor_of_exp(−ΔH/RT)_per_s": 18.0}}, "300 °C": {"log10_of_the_rate_per_s": {"ωB97M-V": 3.1, "PBE0-D3(BJ)": 1.7, "r²SCAN-D4": -0.5, "ωB97M(2)": 1.7}, "spread_across_methods_in_powers_of_ten": 3.6, "in_ωB97M-V": {"set_by": "the products' parting", "ΔH_kJ_per_mol": 163, "log10_of_the_prefactor_of_exp(−ΔH/RT)_per_s": 17.9}}, "400 °C": {"log10_of_the_rate_per_s": {"ωB97M-V": 5.3, "PBE0-D3(BJ)": 4.1, "r²SCAN-D4": 2.2, "ωB97M(2)": 4.1}, "spread_across_methods_in_powers_of_ten": 3.0, "in_ωB97M-V": {"set_by": "the products' parting", "ΔH_kJ_per_mol": 162, "log10_of_the_prefactor_of_exp(−ΔH/RT)_per_s": 17.8}}}, "species": [{"species": "Ru(thd)2(CO)2", "name": "dicarbonylbis(2,2,6,6-tetramethyl-3,5-heptanedionato)ruthenium", "formula": "C24H38O6Ru", "spin": "singlet", "spins_tried": ["singlet", "triplet", "quintet"], "starts_relaxed": {"by the learned potential": 62, "by DFT, until clearly higher": 6}, "in_PBE0-D3(BJ)": {"bonds_to_the_centre": [{"ligand": "thd", "count": 2, "binds": "by 2 of its 2 possible donor atoms", "distances_Å": {"Ru–O": [2.039, 2.049]}, "sum_of_those_bonds'_orders": 0.73, "ligand's_intrinsic_charge_e": -0.46}, {"ligand": "CO", "count": 2, "distances_Å": {"Ru–C": 1.862}, "bond_order": 1.06, "relaxed_force_constant_N_per_m": 316, "ligand's_intrinsic_charge_e": -0.01}], "angles_degrees": {"C–Ru–C": [90], "C–Ru–O": [92, 93, 176], "O–Ru–O": [84, 91, 173]}, "centre's_charge_e": {"intrinsic": 0.93, "Bader": 1.41}, "dipole_moment_D": 3.28, "highest_filled_level_eV": -6.27, "orbital_gap_eV": 5.05, "zero_point_energy_kJ_per_mol": 1535.0, "entropy_at_298_K_J_per_mol_K": 885, "strongest_harmonic_infrared_bands_[cm⁻¹,km/mol]": [[1491, 353], [1568, 804], [1627, 652], [2088, 782], [2149, 809]], "atoms_Å": "Ru 0.000 0.000 0.000; C -1.764 4.359 -0.668; C -2.069 3.362 -1.790; C -3.470 2.779 -1.585; C -2.014 4.080 -3.130; C -1.072 2.211 -1.663; O -1.114 1.633 -0.539; C -0.224 1.869 -2.719; C 0.739 0.856 -2.720; C 1.559 0.563 -3.978; C 1.281 1.518 -5.132; C 3.042 0.641 -3.609; C 1.211 -0.864 -4.412; O 1.033 0.092 -1.755; H -2.487 5.177 -0.694; H -0.765 4.785 -0.783; H -1.820 3.873 0.305; H -3.531 2.240 -0.640; H -4.209 3.583 -1.582; H -3.725 2.088 -2.392; H -2.750 4.887 -3.136; H -2.252 3.412 -3.960; H -1.034 4.526 -3.313; H -0.322 2.442 -3.622; H 1.509 2.552 -4.869; H 1.911 1.245 -5.980; H 0.242 1.464 -5.464; H 3.315 1.651 -3.296; H 3.653 0.378 -4.475; H 3.276 -0.045 -2.796; H 1.800 -1.138 -5.290; H 0.153 -0.947 -4.672; H 1.422 -1.573 -3.612; C -3.243 1.347 3.061; C -3.193 -0.175 2.890; C -2.395 -0.795 4.039; C -4.612 -0.726 2.912; C -2.442 -0.450 1.586; O -1.244 -0.041 1.615; C -3.083 -1.079 0.515; C -2.537 -1.347 -0.742; C -3.349 -2.064 -1.821; C -3.451 -1.118 -3.021; C -2.568 -3.317 -2.225; C -4.748 -2.464 -1.375; O -1.369 -1.038 -1.117; H -3.740 1.598 4.001; H -2.238 1.767 3.072; H -3.801 1.814 2.246; H -2.878 -0.564 4.991; H -2.346 -1.882 3.940; H -1.379 -0.406 4.060; H -4.630 -1.811 2.788; H -5.069 -0.497 3.877; H -5.237 -0.277 2.138; H -4.100 -1.385 0.676; H -4.033 -0.230 -2.767; H -3.950 -1.625 -3.850; H -2.462 -0.799 -3.347; H -2.471 -4.008 -1.384; H -1.569 -3.055 -2.571; H -3.093 -3.836 -3.031; H -4.724 -3.151 -0.527; H -5.255 -2.972 -2.197; H -5.352 -1.596 -1.102; C 1.252 1.031 0.914; O 2.016 1.665 1.474; C 0.898 -1.546 0.518; O 1.447 -2.495 0.832"}}, {"species": "Ru(thd)2(CO)", "name": "carbonylbis(2,2,6,6-tetramethyl-3,5-heptanedionato)ruthenium", "formula": "C23H38O5Ru", "spin": "singlet", "spins_tried": ["singlet", "triplet", "quintet"], "starts_relaxed": {"by the learned potential": 78, "by DFT, until clearly higher": 9}, "in_PBE0-D3(BJ)": {"bonds_to_the_centre": [{"ligand": "thd", "count": 2, "binds": "by 2 of its 2 possible donor atoms", "distances_Å": {"Ru–O": [2.019, 2.019]}, "sum_of_those_bonds'_orders": 0.83, "ligand's_intrinsic_charge_e": -0.45}, {"ligand": "CO", "count": 1, "distances_Å": {"Ru–C": 1.763}, "bond_order": 1.5, "relaxed_force_constant_N_per_m": 477, "ligand's_intrinsic_charge_e": -0.02}], "angles_degrees": {"C–Ru–O": [96], "O–Ru–O": [87, 88, 91, 168]}, "centre's_charge_e": {"intrinsic": 0.92, "Bader": 1.32}, "dipole_moment_D": 1.93, "highest_filled_level_eV": -5.8, "orbital_gap_eV": 4.53, "zero_point_energy_kJ_per_mol": 1510.8, "entropy_at_298_K_J_per_mol_K": 842, "strongest_harmonic_infrared_bands_[cm⁻¹,km/mol]": [[1460, 392], [1569, 910], [1610, 1059], [2048, 653], [3122, 309]], "atoms_Å": "Ru 0.000 0.000 0.000; C 0.461 1.750 4.312; C 0.304 0.227 4.285; C 1.682 -0.430 4.407; C -0.565 -0.210 5.456; C -0.270 -0.145 2.919; O 0.477 0.196 1.952; C -1.497 -0.803 2.806; C -2.073 -1.289 1.629; C -3.366 -2.103 1.662; C -3.917 -2.326 3.063; C -4.400 -1.342 0.826; C -3.080 -3.458 1.010; O -1.609 -1.131 0.460; H 0.914 2.059 5.256; H 1.094 2.086 3.492; H -0.509 2.246 4.223; H 2.148 -0.138 5.350; H 2.329 -0.123 3.586; H 1.599 -1.519 4.393; H -0.698 -1.294 5.484; H -1.551 0.260 5.430; H -0.084 0.088 6.390; H -2.018 -1.014 3.722; H -4.835 -2.913 2.997; H -4.164 -1.385 3.558; H -3.217 -2.876 3.694; H -4.036 -1.185 -0.188; H -5.331 -1.913 0.781; H -4.621 -0.367 1.268; H -3.999 -4.046 0.962; H -2.696 -3.326 -0.001; H -2.345 -4.024 1.587; C 4.595 0.846 -0.787; C 3.615 1.672 -1.625; C 4.185 1.862 -3.024; C 3.412 3.042 -0.971; C 2.265 0.956 -1.602; O 1.814 0.776 -0.430; C 1.640 0.555 -2.786; C 0.465 -0.194 -2.891; C -0.045 -0.673 -4.249; C -0.153 -2.200 -4.194; C 0.847 -0.274 -5.417; C -1.439 -0.070 -4.448; O -0.271 -0.554 -1.923; H 5.557 1.360 -0.733; H 4.215 0.706 0.224; H 4.761 -0.137 -1.234; H 4.356 0.908 -3.527; H 5.147 2.374 -2.951; H 3.533 2.474 -3.650; H 2.711 3.651 -1.546; H 3.020 2.932 0.040; H 4.364 3.574 -0.923; H 2.148 0.790 -3.703; H 0.830 -2.657 -4.055; H -0.797 -2.512 -3.374; H -0.571 -2.574 -5.131; H 0.929 0.810 -5.515; H 0.415 -0.656 -6.344; H 1.851 -0.692 -5.324; H -1.392 1.021 -4.486; H -1.864 -0.425 -5.389; H -2.102 -0.356 -3.633; C -0.881 1.522 -0.125; O -1.457 2.517 -0.208"}}, {"species": "CO", "name": "carbon monoxide", "formula": "CO", "smiles": "[C-]#[O+]", "spin": "singlet"}], "run_times": ["search over shapes, conformers and spins, with the learned potential OrbMol-v2, 3 runs (2 to 69 atoms): 11 to 2,154 s each on 4 vCPUs (AMD EPYC, Intel Xeon).", "PBE0-D3(BJ) relaxations and vibrations, in the DFT code, 2 runs (67 to 69 atoms): 334 to 337 s each on one H200.", "single points in four functionals, with PBE0's charges and bond orders, in the DFT code, 2 runs (67 to 69 atoms): 73 to 99 s each on one H200.", "PBE0-D3(BJ) relaxations and vibrations, in the DFT code (2 atoms): 6 s on 4 vCPUs (AMD EPYC).", "single points in four functionals, with PBE0's charges and bond orders, in the DFT code (2 atoms): 9 s on 4 vCPUs (AMD EPYC).", "PBE0 single points without and with spin–orbit coupling, in the DFT code, 2 runs (67 to 69 atoms): 106 to 130 s each on 32 vCPUs (AMD EPYC).", "PBE0 single points without and with spin–orbit coupling, in the DFT code (2 atoms): 3 s on 4 vCPUs (AMD EPYC).", "PBE0-D3(BJ) single points of the two unrelaxed fragments, in the DFT code (67 atoms): 245 s on 32 vCPUs (Intel Xeon)."]}